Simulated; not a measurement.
{"formula": "La3Fe2Cu2Si4", "space_group": "Immm", "property": "magnetic moments under pressure", "method": {"name": "r²SCAN, from cells of slightly less and more volume with the shape and atoms relaxed, at 0 K", "program": "dft", "known_error": "In our tests of r²SCAN on three strongly magnetic metals, the net moment's fall with pressure was within 12% of the measured one in two of them, but three times too small in YFe₂, and in 29 crystals whose d ln m/d ln V was 1 or more, another meta-GGA found no magnetic order in half, and typically differed by a factor of two in the rest."}, "notes": ["The remaining notes are on the crystal's structure and ground state.", "r²SCAN puts the magnetic metals Cr, Fe and Co too low in energy beside many of their compounds, so one that has been made can seem unstable, most of all where that element is among its competing phases.", "r²SCAN can give a metal moments that are too large, or that the real one lacks, and can choose the wrong order."], "caution": "The crystal's structure or ground state is in some doubt; see the notes after the results.", "structure": {"cell": {"a": 4.172, "b": 4.264, "c": 24.002}, "sites": [["La", "2a", 0, 0, 0], ["La", "4j", 0.5, 0, 0.1501], ["Fe", "4i", 0, 0, 0.2486], ["Cu", "4j", 0.5, 0, 0.4026], ["Si", "4i", 0, 0, 0.4494], ["Si", "4j", 0.5, 0, 0.3008]], "relaxed_in": "r²SCAN", "starting_structure": "a calculated one from the Open Quantum Materials Database"}, "values": {"log_moment_slope_with_log_volume": 1.01, "hydrostatic_bulk_modulus_GPa": 92.3}, "ground_state": {"method": "r²SCAN", "program": "dft", "energy_above_hull_meV_per_atom": 49, "magnetic_order": "antiferromagnetic"}, "notes_on_the_results": {"notes": ["With 2% less and more volume (steps of 0.02 in ln V), and the shape and atoms relaxed, in the same magnetic order, the pressure changes by +1.92 and −1.77 GPa, which is a bulk modulus of 92.3 GPa. Each 1% of volume changes a by 0.29%, b by 0.38% and c by 0.33%.", "The integral of the spin density's size, which is 0.55 μB per atom, changes by −2.11% when squeezed and by +1.94% when stretched, so d ln m/d ln V is 1.01.", "The remaining notes are on the crystal's structure and ground state.", "In its magnetic order, a distortion strains the crystal by up to 0.6%, which is averaged out in the structure that is given."]}, "run_times": {"this_property": ["r²SCAN relaxation in a fixed cell, 7 runs (22 atoms, 192 k-points, spin-polarised): from 1.7 min (2 steps) to 4.1 min (4 steps) on 16 vCPUs (AMD EPYC), summing to 18 min."]}}